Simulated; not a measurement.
{"material": "amorphous Ge₅₀Sn₁₀Te₂₃S₁₇", "family": "infrared chalcogenide glasses", "design": {"base": "Ge", "second": "Te", "second_percent": 23, "third": "Sn", "third_percent": 10, "fourth": "S", "fourth_percent": 17}, "nominal_atomic_percent": {"Ge": 50.0, "S": 17.0, "Sn": 10.0, "Te": 23.0}, "method": "One cell of this glass, which learned potentials quenched from the melt and DFT then relaxed. One cell's values scatter about the glass's. The melts were cooled under a load, which was chosen to bring six trial glasses near their measured densities. So fast a quench leaves more disorder than a real glass has, and the composition may really crystallise or unmix. VASP then calculated the cells in r²SCAN+rVV10 at one k-point, without spin. A cell counts as relaxed if no force is over 0.15 eV/Å. A learned potential proposes how the ions follow a strain or a field, and directions in which it slides are pinned. That can leave one cell's modulus a fifth too high. The moduli are Voigt's averages, an upper bound. Neighbours are counted within 0.4 Å of the sum of their covalent radii but not across four-membered rings, and their means are over the atoms. The mean bond length averages each kind of bond's median. The formation energy is from the elements' crystals and molecules, whose runs had their own cutoff and k-meshes, with no correction. The electrons' responses are plain r²SCAN's. The spectrum is of independent electrons on a finer mesh, with the empty bands raised by HSE06's shift. Tauc's line is fitted where α is 100,000 to 400,000 per cm. The index is at 1550 nm, from that spectrum alone. The index leaves out the defects' absorption, below the Tauc gap or under 0.25 eV in r²SCAN. A nearly gapless cell's index can be a fifth from the others'.", "check_against_measurements": {"summary": "Against measurements on chalcogenide films and glasses, this method's mean error, and its root-mean-square error in a change, were: density 3% low and 4% (32 cases, and 1 with no value); Young's modulus 14% low and 20% (32 cases); index 7% high and 11% (18 cases); dielectric constant κ 4% high and 24% (8 cases, and 2 with no value); Tauc gap 22% low and 29% (27 cases). Over amorphous materials of all sorts, they were 1% high and 2% for 50 bond lengths, and 1% high and 13% for 53 coordination numbers. Between like materials the Tauc gap did no better than predicting no change. There were too few cases to judge dielectric constant κ. No formation energy or thermal conductivity was compared.", "properties": {"density": {"bar": "met", "least_change_taken_as_resolved": "10%"}, "Young's modulus": {"bar": "missed, with an error in a change of 20%, against a bar of 13% and 44% for predicting no change", "least_change_taken_as_resolved": "22%"}, "refractive index": {"bar": "missed, with an error in a change of 11%, against a bar of 3.5% and 22% for predicting no change", "least_change_taken_as_resolved": "13%"}, "mean bond length": {"bar": "missed, with an error in a change of 2.7% among films, against a bar of 2% and 22% for predicting no change", "least_change_taken_as_resolved": "4%"}, "mean coordination number": {"bar": "missed, with an error in a change of 13% (15% among films), against a bar of 10% and 69% for predicting no change", "least_change_taken_as_resolved": "17%"}}, "failed": {"Tauc gap, between like materials": "an error in a change of 29%, against a bar of 9% and 24% for predicting no change"}}, "atoms_in_the_cell": {"Ge": 50, "S": 17, "Sn": 10, "Te": 23}, "density_g_per_cm3": 5.234, "youngs_modulus_gpa": 44.403, "mean_coordination": 3.18, "mean_bond_length_angstrom": 2.596, "formation_energy_ev_per_atom": -0.024, "refractive_index": 4.948, "tauc_gap_ev": 0.351, "bulk_modulus_gpa": 33.064, "shear_modulus_gpa": 17.397, "hse06_gap_between_levels_at_gamma_ev": 0.545, "failures": ["It gave no response to a field. Its ε∞ was very uneven or far too large, as a level in the gap can make it, and is left out."], "structure_from_the_learned_potential": {"cubic_cell_side_angstrom": 13.811, "positions_angstrom": {"Ge": [[7.599, 3.906, 2.028], [9.755, 0.531, 6.152], [3.805, 12.683, 2.2], [11.804, 3.312, 13.225], [10.273, 5.474, 2.652], [4.05, 4.629, 0.448], [0.283, 10.125, 7.294], [0.094, 5.507, 10.36], [0.231, 0.715, 7.414], [12.956, 11.673, 11.333], [5.149, 4.863, 10.21], [1.612, 6.486, 8.465], [1.612, 5.058, 0.467], [10.049, 2.473, 11.621], [13.52, 1.976, 9.528], [7.533, 2.685, 12.097], [10.275, 13.335, 1.25], [12.426, 7.411, 10.975], [8.008, 1.008, 8.916], [4.701, 1.491, 7.831], [9.045, 6.426, 6.06], [10.394, 6.464, 11.925], [10.344, 11.05, 3.655], [13.236, 12.306, 8.213], [3.85, 8.959, 11.516], [9.541, 8.772, 4.885], [12.27, 11.843, 1.918], [3.927, 2.651, 11.08], [1.378, 1.693, 2.754], [3.36, 11.843, 12.416], [10.352, 4.564, 10.268], [0.307, 4.035, 12.425], [3.793, 3.893, 5.447], [2.118, 6.026, 4.747], [9.384, 6.209, 8.551], [5.543, 5.706, 12.627], [13.315, 0.116, 3.467], [12.313, 8.647, 6.262], [1.141, 7.365, 1.119], [11.178, 12.262, 9.722], [3.205, 1.673, 4.44], [13.327, 9.356, 12.166], [6.013, 12.027, 4.891], [1.784, 8.963, 13.111], [2.225, 0.064, 6.056], [11.35, 0.879, 10.194], [1.691, 0.099, 12.464], [4.347, 2.304, 13.576], [2.364, 9.985, 5.925], [1.476, 2.246, 11.283]], "S": [[0.99, 12.561, 4.656], [12.426, 4.137, 9.146], [7.764, 13.353, 7.171], [2.569, 1.15, 0.769], [10.161, 4.718, 5.018], [6.915, 11.268, 10.17], [5.116, 10.749, 3.134], [4.944, 0.535, 3.534], [6.713, 2.837, 8.302], [2.593, 7.564, 2.879], [0.914, 12.456, 10.137], [1.943, 11.0, 0.233], [5.096, 12.64, 0.138], [6.818, 5.92, 6.02], [4.422, 0.663, 10.032], [10.15, 1.68, 8.241], [11.381, 5.523, 13.769]], "Sn": [[5.282, 9.58, 8.992], [6.467, 3.415, 5.735], [8.593, 8.726, 11.764], [8.919, 11.152, 8.284], [12.408, 7.444, 2.089], [2.183, 10.223, 3.248], [7.09, 11.105, 1.021], [5.809, 7.688, 4.179], [8.879, 2.521, 4.225], [6.767, 13.641, 11.251]], "Te": [[5.819, 8.27, 13.311], [6.799, 1.656, 0.729], [5.193, 4.827, 2.762], [13.117, 9.565, 3.849], [7.986, 5.07, 13.418], [3.636, 7.737, 6.509], [10.995, 2.109, 1.687], [7.182, 7.207, 9.676], [0.528, 4.173, 2.688], [11.091, 12.035, 6.015], [13.563, 6.286, 6.191], [9.196, 12.459, 12.847], [3.881, 11.924, 6.971], [12.796, 1.908, 5.45], [11.447, 9.504, 0.286], [1.235, 9.021, 9.413], [8.558, 7.637, 2.604], [12.973, 13.532, 13.192], [10.925, 8.359, 9.02], [7.205, 9.642, 6.067], [2.889, 3.521, 7.931], [8.336, 12.975, 3.103], [3.042, 6.388, 11.014]]}}, "structure_relaxed_by_dft": {"cubic_cell_side_angstrom": 13.808, "positions_angstrom": {"Ge": [[7.389, 3.791, 2.265], [9.649, 0.252, 5.925], [3.617, 13.011, 2.061], [11.822, 3.241, 13.088], [10.37, 5.573, 2.648], [4.07, 4.618, 0.449], [0.255, 9.964, 7.278], [0.117, 5.523, 10.239], [0.043, 0.64, 7.333], [12.915, 11.665, 11.288], [5.632, 5.046, 10.381], [1.855, 6.406, 8.47], [1.632, 5.058, 0.362], [9.951, 2.509, 11.524], [13.439, 1.968, 9.459], [7.424, 2.833, 12.172], [10.281, 13.316, 1.335], [12.417, 7.367, 10.989], [8.065, 0.866, 8.888], [4.732, 1.373, 7.881], [9.046, 6.568, 6.099], [10.432, 6.354, 11.91], [10.79, 10.731, 3.62], [12.919, 12.169, 7.9], [3.868, 8.755, 11.734], [9.408, 8.755, 4.737], [12.501, 12.052, 1.788], [4.058, 2.642, 11.011], [1.463, 1.842, 2.833], [3.452, 11.793, 12.4], [10.321, 4.577, 10.155], [0.351, 3.998, 12.29], [3.934, 3.956, 5.627], [2.307, 6.027, 4.688], [9.287, 6.437, 8.626], [5.758, 5.77, 12.839], [13.392, 0.243, 3.347], [12.357, 8.288, 6.37], [1.158, 7.365, 1.036], [11.065, 12.219, 9.723], [3.249, 1.774, 4.574], [13.283, 9.347, 12.145], [5.935, 11.972, 4.843], [1.733, 8.988, 13.081], [2.114, 0.095, 6.035], [11.224, 0.9, 10.056], [1.714, 13.694, 11.995], [4.309, 2.271, 13.581], [2.319, 9.986, 5.842], [1.538, 2.222, 11.143]], "S": [[0.897, 12.615, 4.603], [12.432, 4.175, 9.014], [7.626, 13.217, 7.165], [2.483, 1.182, 0.863], [10.305, 4.958, 5.049], [6.71, 11.331, 10.367], [5.005, 10.651, 3.091], [4.894, 0.577, 3.551], [6.746, 2.724, 8.402], [2.591, 7.712, 2.76], [0.933, 12.429, 10.153], [1.983, 11.003, 0.239], [5.064, 12.716, 0.102], [6.871, 5.921, 6.046], [4.421, 0.521, 10.082], [10.127, 1.582, 8.064], [11.545, 5.457, 13.701]], "Sn": [[4.792, 9.784, 9.304], [6.632, 3.428, 5.886], [8.694, 8.647, 11.887], [8.596, 11.066, 8.472], [12.42, 7.403, 1.965], [2.218, 10.373, 3.11], [7.024, 11.192, 1.157], [5.627, 8.038, 3.889], [9.071, 2.746, 4.305], [6.823, 13.734, 11.355]], "Te": [[5.794, 8.343, 13.547], [6.733, 1.653, 0.796], [5.058, 4.896, 2.838], [13.133, 9.321, 3.957], [8.132, 5.054, 0.008], [3.79, 7.808, 6.358], [10.809, 2.141, 1.566], [7.032, 7.492, 9.649], [0.481, 4.234, 2.594], [10.916, 11.651, 6.171], [0.022, 6.039, 6.224], [9.186, 12.398, 12.927], [3.788, 11.967, 6.894], [12.543, 1.812, 5.383], [11.407, 9.488, 0.227], [1.412, 8.997, 9.387], [8.553, 7.623, 2.472], [13.09, 13.54, 13.198], [10.792, 8.585, 9.241], [7.177, 9.62, 5.963], [2.934, 3.429, 8.05], [8.353, 13.037, 3.214], [3.278, 6.227, 11.021]]}}, "run_times": ["melt and quench on a learned NEP in LAMMPS, and an anneal on PET-MAD-S 1.6, 6 runs (100 atoms): 841 to 1,203 s each on 4 vCPUs (AMD EPYC, Intel Xeon).", "r²SCAN+rVV10 relaxation in VASP, 6 runs (100 atoms): 459 to 1,252 s each on 16 vCPUs (AMD EPYC, Intel Xeon).", "r²SCAN response to a field in VASP, 3 runs (100 atoms): 1,696 to 3,795 s each on 16 vCPUs (AMD EPYC, Intel Xeon).", "r²SCAN+rVV10 force constants in VASP, 3 runs (100 atoms): 405 to 735 s each on 16 vCPUs (AMD EPYC, Intel Xeon).", "r²SCAN+rVV10 elastic constants in VASP, 6 runs (100 atoms): 809 to 1,361 s each on 16 vCPUs (AMD EPYC).", "HSE06 levels in VASP, 4 runs (100 atoms): 185 to 249 s each on 16 vCPUs (AMD EPYC, Intel Xeon).", "r²SCAN optical spectrum in VASP, 4 runs (100 atoms): 358 to 602 s each on 16 vCPUs (AMD EPYC, Intel Xeon).", "r²SCAN response to a field in VASP, with no result: 75 s on 16 vCPUs (Intel Xeon)."]}